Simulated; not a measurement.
{"property": "binding of a point defect to a dislocation", "host": "GaAs", "host_structure": "zinc-blende", "dislocation": "90° Shockley partial", "burgers_vector": "1/6⟨112⟩, 2.31 Å long", "line": "⟨110⟩", "glide_plane": "{111}", "core": "Ga core", "form": "glide set, with the double-period reconstruction", "defect": "Te in place of As", "series": ["Substitutes for As, and its vacancy, at the 90° Shockley partial (Ga core; double period) in GaAs, by defect", "Te in place of As at the dislocations of GaAs, by dislocation"], "definition": "The defect's energy in the perfect crystal less that at its best place found at the core, each over the same cell without it, so that a positive value means attraction. The defect is defined by the atoms added and removed, and may take any shape. The main value has the Fermi level at the middle of each method's own gap, and on each side the charge that HSE06 makes stable there, among those found. The cores' own bands keep their filling.", "cell": "A periodic cell of 576 atoms, 16.0 Å long along the line, has two straight dislocations of opposite sign, joined by a ribbon of intrinsic stacking fault. Each lies 20 Å from the nearest other, and the cell was strained to cancel its mean stress, except along the line. The two cores are chemically unlike, and can carry opposite charges, which shifts each one's electrostatic potential. One dislocation takes the defect.", "method": "Plane-wave PAW DFT in our DFT code, at 0 K, with no vibrations or spin–orbit coupling. Every run has a cutoff of 330 eV (the middle of its fade, and below the program's default for many elements), with our DFT code's larger frozen core for As, and Gaussian smearing of 0.01 eV. r²SCAN relaxed the structures, at its own lattice. The values in HSE06 and a dielectric-dependent r²SCAN hybrid (8.6% exact exchange, which is 1/ε∞ in r²SCAN) are single points on those. Each supercell's energy follows our DFT code's search for lower electronic states, magnetic ones included. The reference is a perfect supercell of 576 atoms with the same length along the line. Forces are under 0.02 eV/Å, at the k-point (¼, ¼, ¼). Charged cells have Kumagai and Oba's correction, with r²SCAN's static permittivity (a mean of 13.7), and the two cells are aligned by the potential at the atoms farthest from the cores. A charge counts only where our own test finds its carriers bound to the defect, and not spread through the cell or along a core. A carrier that only a hybrid's own relaxation would trap is missed.", "search": "At the core the learned potential PET-MAD made 64 relaxations, from unlike sites and from random leaps. At each charge of the main search another learned potential relaxed 44 starts. DFT relaxed 18 structures: the lowest of those and some sites picked for their strain or bonding, and at other charges its own lowest and some with a bond opened. The perfect crystal was searched likewise, with 3 in DFT.", "known_errors": "This kind of calculation missed its small check against measurements. In Si, r²SCAN binds neutral O 44% and neutral B 90% more strongly than measured, and neutral Au 53% more weakly, though measurements average over sites. A weaker check of sites, mostly against images of nitride alloys, passed with 9 of 10: in eight cases in GaN, AlN and diamond (four from one experiment) r²SCAN puts the solute on the observed side of the core, as its size alone would, and in GaN it picks the dislocation that gathers more Al, but not the one that gathers more Mg. Binding energies in other hosts, and the charge levels, are unchecked. In 15 repeats, a cell with 1.8 times the atoms changed r²SCAN's binding by 0.025 eV (3%) on average, and by up to 0.08 eV (20%) for a charged dopant in GaAs. In 5, a longer line changed it by 0.016 eV (1%) on average. In 29 random cases, two searches from different seeds, one twice as wide and neither with exchanges of atoms, gave main values within 0.05 eV in 25. For a vacancy and an interstitial in SiC they differed by 0.6 and 0.7 eV (19 and 66%). In 6 cases the energy at some charge differed by over 0.1 eV, so the other charges and the levels are less sure. On 67 bindings in 14 semiconductors, r²SCAN in VASP differed by 0.024 eV (2%) on average, and at most by 0.18 eV (43%), for Cu in InP. That leaves out five in which VASP ended in another spin state, and those in which it gave no value. In 58 tests of r²SCAN, PBEsol and RPBE on small cells, these settings gave forces within 0.5% of those at 600 eV with the default cores.", "doubts": ["A charged defect's binding here includes the electrostatic potential of a charged line, which depends on the distance to the other core, and in a real crystal on its screening."], "charge": {"at_the_core": 1, "in_the_perfect_crystal": 1}, "binding_energy_eV": {"r²SCAN": 0.56, "HSE06": 0.58, "dielectric-dependent r²SCAN hybrid": 0.59}, "agreement": "All find attraction. They span 0.03 eV, or 5% of their mean size.", "by_charge": {"+2": {"r²SCAN at the core": "4 Ga at 2.64–2.79 Å, 1.0 μB, but not stable while the clean core is neutral, so the core itself may hold these carriers", "r²SCAN in the perfect crystal": "not calculated"}, "+1": {"r²SCAN at the core": "4 Ga at 2.66–2.77 Å, 0.0 μB", "r²SCAN in the perfect crystal": "4 Ga at 2.68–2.69 Å, 0.0 μB", "binding_eV": {"r²SCAN": 0.56, "HSE06": 0.58}}, "0": {"r²SCAN at the core": "changes the other dislocation's bonds, probably by passing carriers to it", "r²SCAN in the perfect crystal": "leaves electrons in a band"}, "−1": {"r²SCAN at the core": "changes the other dislocation's bonds, probably by passing carriers to it", "r²SCAN in the perfect crystal": "leaves electrons in a band"}}, "charge_levels": {"about": "Transitions between the charges that count, in eV above the perfect crystal's valence edge, so with no shallow, hydrogen-like ones. HSE06 has only the charges that r²SCAN makes stable in or near its gap, at the core or in the crystal. The core's are given only within the window in which the clean core stays neutral, as judged by the clean array's bands and by opening a bond to trap two carriers. Here it's narrowed by a deeper trap, which separate runs found by relaxing a guest's charged form without the guest.", "r²SCAN": {"crystal's_gap": 0.96, "in_the_perfect_crystal": "none found", "window": [0.25, 0.82], "at_the_core": "none found", "binding_eV_with_the_Fermi_level_at_the_window's_ends": [0.56, 0.56]}, "HSE06": {"crystal's_gap": 1.36, "in_the_perfect_crystal": "none found", "window": [0.48, 1.19], "at_the_core": "none found", "binding_eV_with_the_Fermi_level_at_the_window's_ends": [0.58, 0.58]}}, "by_place": {"about": "r²SCAN's binding at each unlike place that it relaxed, with the charge +1 there and in the perfect crystal.", "columns": ["x from the core's middle (Å)", "y", "the clean site's volume (% over the crystal's)", "nearest atoms", "binding (eV)"], "rows": [[-0.8, -0.4, 2.2, "4 Ga at 2.66–2.77 Å", 0.56], [0.7, -0.4, 2.0, "4 Ga at 2.65–2.79 Å", 0.56], [-2.3, -3.5, 8.1, "4 Ga at 2.72–2.92 Å", 0.49], [1.2, -3.6, 4.9, "4 Ga at 2.68–2.82 Å", 0.4], [1.2, -3.6, 5.6, "4 Ga at 2.70–2.79 Å", 0.35], [3.3, 3.0, -3.4, "4 Ga at 2.62–2.68 Å", 0.28], [-10.5, -10.3, 0.2, "4 Ga at 2.68–2.69 Å", 0.0, "between the dislocations"]]}, "structures_in_r²SCAN": {"about": "Of the main states. Atoms are given in Å from the guest, with z along the line, and at the core y normal to {111}. The crystal's nearest neighbours are 2.45 Å apart. A Löwdin charge depends on its basis, and suits only a comparison of the two places.", "clean_core": {"period_ang": 8.02, "in_8.02_ang_of_line": {"rings_of_3_4_5_or_7_atoms": {"5": 4, "7": 8}, "atoms_without_their_four_usual_neighbours": {"Ga bonded to 3 As and 1 Ga": 4}}, "shortest_and_longest_bonds_ang": {"Ga–As": [2.4, 2.6], "Ga–Ga": [2.47, 2.47]}, "least_and_greatest_bond_angle_deg": [92, 136]}, "at_the_core": {"ang_from_the_core's_middle": 0.9, "side": "level with its middle", "clean_site's_Voronoi_volume_percent_over_the_crystal's": 2.2, "clean_site's_neighbours": {"Ga": 4}, "electron's_potential_energy_at_the_clean_site_over_the_far_atoms'_eV": 0.48, "nearest_atoms": "4 Ga at 2.66–2.77 Å", "ang_off_its_site": 0.04, "host_atoms_that_moved_over_0.3_bonds": 0, "Lowdin_charge_e": 0.27, "moment_added_to_the_cell_muB": 0.0, "charge_correction_eV": 0.05, "atoms": ["Te 0.00 0.00 0.00", "Ga 1.56 1.08 1.86", "Ga -2.49 0.91 0.47", "Ga 0.67 -2.61 0.34", "Ga 0.08 1.12 -2.53", "As -1.71 -3.28 0.43", "As -3.47 0.01 -1.55", "As 0.74 3.36 -1.73", "Ga 3.74 1.05 0.69", "Ga -2.90 -2.41 -1.60", "As 2.05 -3.19 -1.63", "As -3.20 0.07 2.62", "As 0.76 3.37 2.32", "Ga -2.22 1.05 -3.38", "Ga -0.33 4.18 0.31", "As -2.61 3.36 0.39", "As 1.59 0.03 -4.03", "As 1.58 0.03 4.11"]}, "in_the_perfect_crystal": {"nearest_atoms": "4 Ga at 2.68–2.69 Å", "ang_off_its_site": 0.0, "host_atoms_that_moved_over_0.3_bonds": 0, "Lowdin_charge_e": 0.3, "moment_added_to_the_cell_muB": 0.0, "charge_correction_eV": 0.06, "atoms": ["Te 0.00 0.00 0.00", "Ga -1.27 0.90 2.19", "Ga -1.27 0.90 -2.19", "Ga 2.53 0.90 0.00", "Ga 0.00 -2.69 0.00", "As 0.01 -0.01 4.05", "As 0.01 -0.01 -4.05", "As 1.18 -3.30 2.03", "As -2.35 -3.30 0.00", "As 1.18 -3.30 -2.04", "As 3.51 -0.01 -2.04", "As 3.51 -0.01 2.04", "As -3.52 -0.01 -2.02", "As -3.52 -0.01 2.02", "As -1.17 3.32 2.02", "As 2.33 3.32 0.00", "As -1.17 3.32 -2.02"]}}, "run_times": ["r²SCAN relaxation of the host alone in the dipole's cell, with a search for lower electronic states, in our DFT code (576 atoms): 49 s on one H100.", "a search of a defect's sites and shapes, with the learned potential PET-MAD, 2 runs (576 atoms): 187 to 319 s each on 16 vCPUs (AMD EPYC).", "r²SCAN relaxation of the defect in the dipole's cell, with a search for lower electronic states, in our DFT code, 6 runs (576 atoms): 54 to 365 s each on one H100.", "r²SCAN relaxation of the defect in the dipole's cell, with a search for lower electronic states, in our DFT code, 12 runs (576 atoms): 50 to 136 s each on one H200.", "relaxations with a learned potential, and not DFT, 7 runs (576 atoms): 4 to 10 s each on one shared H100.", "HSE06 single point of the defect in the dipole's cell, with a search for lower electronic states, in our DFT code, 2 runs (576 atoms): 106 to 134 s each on one H200.", "HSE06 single point of the host alone in the dipole's cell, with a search for lower electronic states, in our DFT code (576 atoms): 87 s on one H200.", "r²SCAN relaxation of carriers that the clean core traps, in the dipole's cell, with a search for lower electronic states, in our DFT code, 2 runs (576 atoms): 49 to 93 s each on one H200.", "HSE06 single point of carriers that the clean core traps, in the dipole's cell, with a search for lower electronic states, in our DFT code (576 atoms): 87 s on one H200.", "dielectric-dependent r²SCAN hybrid single point of the defect in the dipole's cell, with a search for lower electronic states, in our DFT code (576 atoms): 136 s on one H200.", "dielectric-dependent r²SCAN hybrid single point of the host alone in the dipole's cell, with a search for lower electronic states, in our DFT code (576 atoms): 120 s on one H200.", "r²SCAN relaxation of the host alone in the perfect supercell, with a search for lower electronic states, in our DFT code (576 atoms): 41 s on one H100.", "r²SCAN relaxation of the defect in the perfect supercell, with a search for lower electronic states, in our DFT code, 2 runs (576 atoms): 46 to 58 s each on one H200.", "r²SCAN relaxation of the defect in the perfect supercell, with a search for lower electronic states, in our DFT code (576 atoms): 104 s on one H100.", "HSE06 single point of the defect in the perfect supercell, with a search for lower electronic states, in our DFT code (576 atoms): 104 s on one H200.", "HSE06 single point of the host alone in the perfect supercell, with a search for lower electronic states, in our DFT code (576 atoms): 87 s on one H200.", "dielectric-dependent r²SCAN hybrid single point of the defect in the perfect supercell, with a search for lower electronic states, in our DFT code (576 atoms): 125 s on one H200.", "dielectric-dependent r²SCAN hybrid single point of the host alone in the perfect supercell, with a search for lower electronic states, in our DFT code (576 atoms): 114 s on one H200.", "HSE06 single point of the defect in the dipole's cell, with a search for lower electronic states, in our DFT code (576 atoms): 114 s on one H100."]}